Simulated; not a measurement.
{"formula": "K2TlPaS4", "space_group": "P2/m", "property": "electric field gradients and quadrupole couplings", "method": {"name": "r²SCAN+rVV10", "program": "dft", "known_error": "In our tests on 74 crystals, 83 quadrupole couplings of various elements lay typically 10% from the measured ones, and within 25% four times in five, though small ones can be far off."}, "notes": ["The gradients are for atoms at rest. Vzz is the tensor's principal value of largest size. A coupling is the size of eQVzz/h, for the isotope's tabulated quadrupole moment Q (Stone, IAEA, INDC(NDS)-0833, 2021). A site's number counts its element's sites in the structure's order. The gradients are calculated with harder PAW data than usual, which can change the gradients at elements other than Pa by about a tenth.", "Spin–orbit coupling is left out, which can move the gradients at and beside Tl and Pa. In our tests it moved some heavy elements' by next to nothing, and Bi's in Bi₂Se₃ by over half.", "The remaining notes are on the crystal's structure and ground state.", "Few compounds of Pa have been made, so a missing competing phase is likelier than usual.", "Without spin–orbit coupling, a narrow gap in r²SCAN+rVV10 of a compound of Sb, Te, Hg or Tl can be too wide as well as too narrow.", "With spin–orbit coupling a gap in r²SCAN+rVV10 is usually too narrow, so it needn't be nearer the real one than the gap without."], "caution": "Some of these results are doubtful; see the notes after them.", "structure": {"cell": {"a": 7.455, "b": 4.163, "c": 7.683, "beta": 108.55}, "sites": [["K", "1a", 0, 0, 0], ["K", "1f", 0, 0.5, 0.5], ["Tl", "1e", 0.5, 0.5, 0], ["Pa", "1g", 0.5, 0, 0.5], ["S", "2m", 0.2926, 0, 0.7072], ["S", "2n", 0.296, 0.5, 0.2968]], "relaxed_in": "r²SCAN+rVV10", "starting_structure": "a calculated one from the Alexandria database"}, "values": {"sites": {"K1": {"Vzz_1e21_V_per_m2": -1.25, "asymmetry": 0.11, "isotope": "39K", "quadrupole_coupling_size_MHz": 1.83, "highest_NQR_line_MHz": 0.916}, "K2": {"Vzz_1e21_V_per_m2": -1.87, "asymmetry": 0.75, "isotope": "39K", "quadrupole_coupling_size_MHz": 2.73, "highest_NQR_line_MHz": 1.49}, "Tl": {"Vzz_1e21_V_per_m2": -5.78, "asymmetry": 0.73}, "Pa": {"Vzz_1e21_V_per_m2": 29.2, "asymmetry": 0.91, "Vzz_axis": "at 87° to its shortest bond (to S)"}, "S1": {"Vzz_1e21_V_per_m2": 1.84, "asymmetry": 0.79, "isotope": "33S", "quadrupole_coupling_size_MHz": 3.08, "highest_NQR_line_MHz": 1.7}, "S2": {"Vzz_1e21_V_per_m2": -2.06, "asymmetry": 0.21, "isotope": "33S", "quadrupole_coupling_size_MHz": 3.46, "highest_NQR_line_MHz": 1.74}}}, "ground_state": {"method": "r²SCAN+rVV10", "program": "dft", "energy_above_hull_meV_per_atom": 18, "magnetic_order": "none"}, "notes_on_the_results": {"notes": ["Where the asymmetry is near 1, Vzz's sign and axis say little."]}, "run_times": {"this_property": ["r²SCAN+rVV10 single point with electric field gradients (8 atoms, 168 k-points, 800 eV cutoff): 3.1 min on 4 vCPUs (Intel Xeon)."]}}